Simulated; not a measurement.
{"material": "amorphous Ge₄₈Te₃₇S₁₅", "nominal_atomic_percent": {"Ge": 48.0, "S": 15.0, "Te": 37.0}, "how_its_cells_were_made": "A learned potential (a NEP) cooled 6 melts of about 100 atoms (starting temperature 1200 K) at 0.7 K/ps, under 0.3 GPa, and another, PET-MAD, annealed them. VASP, in r²SCAN+rVV10 without spin, then relaxed each glass's atoms and volume at 0 K. The melts were cooled under a load, which was chosen to bring six trial glasses near their measured densities. So fast a quench leaves more disorder than a real glass has, and the composition may really crystallise or unmix.", "cell": "Number 3 of 6. One cell's values scatter about the glass's.", "atoms_in_the_cell": {"Ge": 48, "S": 15, "Te": 37}, "structure": {"method": "A learned potential's quench, last relaxed in r²SCAN+rVV10 by our DFT code.", "cubic_cell_side_angstrom": 14.142, "positions_angstrom": {"Ge": [[13.25, 2.52, 5.8], [5.15, 11.08, 0.44], [4.77, 14.07, 9.76], [6.84, 11.96, 5.97], [3.64, 4.79, 11.5], [6.11, 3.42, 2.39], [0.63, 3.85, 4.3], [13.45, 2.51, 8.3], [9.92, 10.06, 6.67], [11.41, 8.46, 7.94], [0.58, 7.78, 2.7], [0.16, 9.68, 5.68], [4.55, 8.78, 6.27], [13.91, 4.43, 1.99], [7.08, 5.02, 6.05], [5.77, 1.83, 12.54], [3.3, 3.1, 0.86], [8.24, 8.6, 5.65], [7.54, 0.39, 3.97], [9.92, 6.5, 12.32], [9.69, 12.82, 13.41], [1.13, 0.29, 3.11], [13.95, 4.59, 11.56], [0.88, 6.36, 8.77], [8.57, 9.66, 10.56], [5.14, 1.93, 5.94], [6.15, 8.84, 11.05], [9.57, 0.51, 8.1], [1.44, 9.45, 10.4], [13.37, 9.53, 9.05], [10.57, 0.38, 2.66], [1.15, 6.02, 13.39], [7.46, 5.6, 12.69], [6.5, 3.37, 9.1], [0.09, 7.32, 6.65], [7.79, 6.65, 2.39], [2.91, 11.89, 7.77], [2.16, 9.59, 13.2], [9.16, 0.74, 10.62], [10.19, 10.62, 12.21], [2.18, 12.25, 2.15], [10.08, 2.9, 7.67], [7.94, 8.66, 0.8], [9.86, 13.99, 5.1], [13.75, 0.98, 1.29], [2.69, 13.75, 12.65], [4.33, 6.71, 0.53], [12.04, 13.46, 9.58]], "S": [[13.61, 6.66, 10.47], [1.86, 11.61, 9.73], [7.12, 2.61, 4.47], [4.45, 2.07, 10.61], [8.47, 4.41, 8.07], [12.9, 6.29, 2.76], [5.16, 4.11, 7.06], [6.58, 7.86, 13.24], [13.44, 9.56, 3.66], [2.28, 5.29, 1.25], [12.03, 6.8, 6.53], [4.9, 4.01, 13.41], [3.08, 6.96, 12.5], [11.67, 3.56, 9.17], [13.98, 0.64, 9.38]], "Te": [[11.37, 0.44, 12.01], [1.13, 1.83, 13.38], [0.93, 12.0, 13.79], [13.45, 0.03, 5.0], [13.14, 11.42, 7.25], [8.13, 0.63, 1.39], [8.11, 2.96, 11.47], [4.24, 13.6, 0.88], [5.85, 5.81, 10.29], [3.54, 9.23, 1.63], [8.93, 11.43, 8.66], [6.92, 0.76, 7.9], [2.68, 2.23, 4.03], [10.84, 3.36, 5.23], [14.07, 8.31, 14.09], [10.27, 11.43, 4.44], [8.43, 4.37, 1.26], [11.74, 2.61, 1.73], [12.15, 12.94, 1.24], [1.57, 3.84, 8.61], [5.29, 10.78, 8.06], [5.16, 13.39, 4.38], [12.59, 10.99, 11.14], [10.47, 8.58, 14.03], [3.06, 0.33, 7.67], [6.38, 9.83, 4.31], [9.66, 7.36, 9.75], [9.65, 7.04, 4.14], [7.71, 11.33, 1.13], [7.57, 13.1, 11.63], [3.05, 7.85, 8.94], [4.84, 10.98, 11.99], [11.63, 4.71, 12.98], [5.44, 5.98, 3.37], [2.43, 10.95, 5.34], [6.78, 7.41, 7.43], [1.85, 6.03, 5.17]]}}, "density": {"method": "The volume that VASP's r²SCAN+rVV10 gave after the learned potential's quench.", "known_error": "It was about 4% under the measured density in 32 chalcogenide glasses and films.", "g_per_cm3": 5.1}, "thermal_conductivity": {"method": "Calculated by the harmonic theory of Allen and Feldman, in r²SCAN+rVV10 without spin, by our plane-wave PAW DFT code. That relaxed the cell's atoms again at its volume, to 0.003 eV/Å, and found its force constants by perturbation theory, at 300 eV and Γ. They were interpolated to 4×4×4 wavevectors. The long-ranged forces of the Born charges are left out in this cell, where the filled and empty levels at that k-point, which may be a defect's, lie within 0.5 eV, and the levels there are smeared by 0.05 eV. A mode's diffusivity sums its couplings to the others by the heat flux, and we gave that sum's delta function a Gaussian's standard deviation of 0.39 meV, which is four spacings of the lower half of the modes. The modes have Bose–Einstein statistics, and the structure is frozen at every temperature. Anharmonicity, the long free paths of sound waves, any electrons' heat and a film's interfaces are left out.", "known_error": "It usually reads low, and it failed its check on changes. For about 35 chalcogenide glasses and films at room temperature, it gave a median of about 0.75 of the measured value, and 0.6 to 1.15 for eight in ten. Most bulk selenides read about 0.7, as did Ge₂Sb₂Te₅, the best-measured film, while one laboratory's films and two Te-rich glasses mostly read high. It followed the changes among bulk Ge–Ga–Se glasses, but among like tellurides it did worse than assuming none. Other temperatures are unchecked, and many such glasses soften or crystallise below 600 K.", "at_300_k_w_per_m_k": 0.178, "along_x_y_and_z_at_300_k_w_per_m_k": [0.172, 0.19, 0.173], "by_temperature_w_per_m_k": {"100 K": 0.163, "150 K": 0.172, "200 K": 0.176, "250 K": 0.177, "300 K": 0.178, "400 K": 0.18, "500 K": 0.18, "600 K": 0.18}}, "run_times": ["r²SCAN+rVV10 relaxation, perturbation theory and Allen–Feldman sums in our DFT code (100 atoms): 769 s on 16 vCPUs (AMD EPYC)."]}